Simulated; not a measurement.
{"formula": "CuPdSe", "space_group": "C2/m", "property": "Bader charges", "method": {"name": "r²SCAN, with Bader's analysis of the density", "program": "our DFT code", "known_error": "In our tests on over 100 crystals, our DFT code's and VASP's mean charges of an element differed by 0.01 e in the median, and by about 0.3 e at most, in perchlorates, where our DFT code's match a calculation with all the electrons."}, "notes": ["A Bader charge is not an oxidation state: in a salt it's usually smaller, and in an alloy it also counts how the atoms share the space.", "Our own script averages the atoms' charges, and gives any maximum of the density on a bond between two like atoms of a non-metal or metalloid to those atoms.", "Electrons between the atoms, as in an electride, count as an atom's unless the density has a maximum there."], "structure": {"cell": {"a": 7.227, "b": 5.063, "c": 5.671, "beta": 106.81}, "sites": [["Cu", "4e", 0.25, 0.25, 0], ["Pd", "4i", 0.0593, 0, 0.2717], ["Se", "4i", 0.3289, 0, 0.6869]], "relaxed_in": "r²SCAN", "starting_structure": "a calculated one from the Alexandria database"}, "values": {"mean_charges_e": {"Cu": 0.33, "Pd": -0.01, "Se": -0.32}, "mean_basin_volumes_Å3": {"Cu": 12.1, "Pd": 17.0, "Se": 20.6}}, "ground_state": {"method": "r²SCAN", "program": "our DFT code", "energy_above_hull_meV_per_atom": 107, "magnetic_order": "none"}, "run_times": {"this_property": ["Our DFT code, r²SCAN single point with Bader charges (6 atoms, 968 k-points): 69 s on 4 vCPUs (Intel Xeon)."]}}